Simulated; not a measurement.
{"formula": "La4N2Te3", "space_group": "Pnma", "property": "Bader charges", "method": {"name": "r²SCAN+rVV10, with Bader's analysis of the density", "program": "our DFT code", "known_error": "In our tests on over 100 crystals, our DFT code's and VASP's mean charges of an element differed by 0.01 e in the median, and by about 0.3 e at most, in perchlorates, where our DFT code's match a calculation with all the electrons."}, "notes": ["Sites are numbered by element in the order of the structure's list, and are given only where an element's atoms differ by 0.05 e or more.", "A Bader charge is not an oxidation state: in a salt it's usually smaller, and in an alloy it also counts how the atoms share the space.", "Our own script averages the atoms' charges, and gives any maximum of the density on a bond between two like atoms of a non-metal or metalloid to those atoms.", "The values leave out spin–orbit coupling.", "The remaining notes are on the crystal's structure and ground state.", "Without spin–orbit coupling, a narrow gap in r²SCAN+rVV10 of a compound of Sb, Te, Hg or Tl can be too wide as well as too narrow."], "caution": "The crystal's structure or ground state is in some doubt; see the notes after the results.", "structure": {"cell": {"a": 7.476, "b": 11.813, "c": 11.641}, "sites": [["La", "4c", 0.0885, 0.25, 0.1589], ["La", "4c", 0.2217, 0.25, 0.5297], ["La", "8d", 0.1479, 0.0508, 0.8906], ["N", "8d", 0.0553, 0.6218, 0.9664], ["Te", "4c", 0.4185, 0.25, 0.7701], ["Te", "8d", 0.0684, 0.5769, 0.6359]], "relaxed_in": "r²SCAN+rVV10", "starting_structure": "a calculated one from the Materials Project"}, "values": {"mean_charges_e": {"La": 1.79, "N": -1.69, "Te": -1.26}, "charges_of_unlike_sites_e": {"La1": 1.74, "La2": 1.8, "La3": 1.81}, "mean_basin_volumes_Å3": {"La": 22.9, "N": 17.0, "Te": 43.8}}, "ground_state": {"method": "r²SCAN+rVV10", "program": "our DFT code", "energy_above_hull_meV_per_atom": 0, "magnetic_order": "none"}, "notes_on_the_results": {"notes": ["The remaining notes are on the crystal's structure and ground state.", "Learned potentials relaxed some other structures of this formula and put them higher, and DFT didn't calculate them, so one may still be lower."]}, "run_times": {"this_property": ["Our DFT code, r²SCAN+rVV10 single point with Bader charges (36 atoms, 54 k-points): 40 s on 16 vCPUs (AMD EPYC)."]}}